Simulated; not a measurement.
{"formula": "K4V2O3(SO4)4", "space_group": "P-1", "property": "orbital make-up of the electronic states", "method": {"name": "r²SCAN, with Löwdin's projections of the states", "program": "our DFT code", "known_error": "In our tests on 61 crystals, our DFT code and VASP agreed within 0.05 eV on a centre and 1 point on a share nine times in ten, but another choice of orbitals often changes a share by 10 to 60% of itself, and typically moves a centre by 0.1 eV, or by 0.3 for an early metal's d and 0.7 for a metal's p."}, "notes": ["Our DFT code projects the states on free atoms' orbitals, made orthogonal by Löwdin's method, and our own script averages over energy, so counts and shares are approximate.", "A shell's centre is the mean energy of the middle 80% of its filled states, over all its element's atoms, and its marks are the means around their 10% and 90% points. Its count includes its share of the bonds, so a formally empty shell has one too.", "What a shell has below the lowest energy that is counted, as in the 2s bands of N, O and F, is left out, so its count can be short.", "Energies are from the valence-band top, and states are counted down to −12 eV, or −17 for K 3p. A shell may have gaps between its marks, so its centre is a mean and needn't be a level. Weight in a distant band can pull a mark far out, and the centre too.", "The shares of the highest filled and the lowest empty state are means over any states that are degenerate with them. Those within 0.3 eV can differ, since a flatter band nearby can outweigh that state.", "The rest of the states lies in shells that aren't named, such as most elements' outer s, or in no orbital, as between the atoms. Most metals' empty p shells aren't projected on, so their neighbours' counts and shares take in part of that weight.", "The remaining notes are on the crystal's structure and ground state.", "In our tests on thirteen oxides of pentavalent V, the gap in r²SCAN was from 13% narrower than the measured one to 30% wider, and more often wider."], "values": {"filled_shells": {"K 3p": {"electrons_per_atom": 6.0, "centre_eV": -10.79, "lower_mark_eV": -10.9, "upper_mark_eV": -10.7}, "V 3d": {"electrons_per_atom": 2.9, "centre_eV": -3.51, "lower_mark_eV": -5.9, "upper_mark_eV": -1.8}, "S 3p": {"electrons_per_atom": 1.2, "centre_eV": -5.95, "lower_mark_eV": -6.9, "upper_mark_eV": -3.5}, "O 2p": {"electrons_per_atom": 4.8, "centre_eV": -2.75, "lower_mark_eV": -6.4, "upper_mark_eV": -0.4}}, "shares_within_0.3_eV_of_the_valence_band_top_percent": {"O 2p": 99, "the rest": 1}, "shares_within_0.3_eV_of_the_conduction_band_bottom_percent": {"V 3d": 80, "O 2p": 18, "S 3p": 1, "the rest": 2}, "shares_of_the_highest_filled_state_percent": {"O 2p": 99, "the rest": 1}, "shares_of_the_lowest_empty_state_percent": {"V 3d": 80, "O 2p": 18, "S 3p": 1, "the rest": 2}}, "structure": {"cell": {"a": 7.878, "b": 10.434, "c": 11.912, "alpha": 76.74, "beta": 74.94, "gamma": 71.21}, "sites": [["K", "2i", 0.0602, 0.1652, 0.0486], ["K", "2i", 0.2041, 0.6509, 0.5527], ["K", "2i", 0.2926, 0.4581, 0.1436], ["K", "2i", 0.401, 0.0308, 0.3417], ["V", "2i", 0.1184, 0.2232, 0.6941], ["V", "2i", 0.4573, 0.2831, 0.7969], ["S", "2i", 0.0764, 0.9984, 0.6501], ["S", "2i", 0.1949, 0.5239, 0.8622], ["S", "2i", 0.3003, 0.3168, 0.472], ["S", "2i", 0.4228, 0.8245, 0.0034], ["O", "2i", 0.0137, 0.1476, 0.5939], ["O", "2i", 0.0456, 0.5995, 0.8018], ["O", "2i", 0.0594, 0.7107, 0.2178], ["O", "2i", 0.0758, 0.0548, 0.2855], ["O", "2i", 0.1259, 0.3689, 0.5706], ["O", "2i", 0.1738, 0.022, 0.7374], ["O", "2i", 0.1726, 0.3947, 0.9371], ["O", "2i", 0.2052, 0.9157, 0.566], ["O", "2i", 0.2348, 0.9022, 0.0034], ["O", "2i", 0.233, 0.3233, 0.3678], ["O", "2i", 0.2493, 0.608, 0.9205], ["O", "2i", 0.2977, 0.2204, 0.7598], ["O", "2i", 0.3647, 0.472, 0.7615], ["O", "2i", 0.3772, 0.1744, 0.5259], ["O", "2i", 0.3717, 0.7462, 0.3069], ["O", "2i", 0.4137, 0.4064, 0.4584], ["O", "2i", 0.4382, 0.6824, 0.0782], ["O", "2i", 0.4601, 0.1857, 0.1117], ["O", "2i", 0.494, 0.1214, 0.9197]], "relaxed_in": "r²SCAN", "starting_structure": "a calculated one from the Materials Project"}, "ground_state": {"method": "r²SCAN", "program": "our DFT code", "energy_above_hull_meV_per_atom": 0, "magnetic_order": "none"}, "notes_on_the_results": {"notes": ["The highest energy at which K 3p holds most of the states is −10.59 eV, and the next band begins 1.60 eV above that."]}, "run_times": {"this_property": ["Our DFT code, r²SCAN single point with density of states (58 atoms, 36 k-points, 240-point k-mesh for the density of states): 6.1 min on 16 vCPUs (AMD EPYC)."]}}